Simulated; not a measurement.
{"formula": "KGe2Cl5", "space_group": "I4/mcm", "property": "band gap", "method": {"name": "HSE06, without phonons or spin–orbit coupling, but for the values that name the coupling", "program": "dft", "known_error": "In our tests on 31 oxides and halides of Zn, Cd, Ga, In, Ge, Sn or Sb, HSE06's gap was nearly always narrower than the measured one, by 0.55 eV on average."}, "notes": ["HSE06's band edges were sought on its k-mesh, at points where the ground state's bands lie at or near their edges, and where its own levels pointed to a narrower gap. So a place that symmetry doesn't fix is usually taken from those bands, and is only rough.", "Coordinates of k are in the reciprocal axes of the conventional cell."], "structure": {"cell": {"a": 7.831, "c": 13.261}, "sites": [["K", "4a", 0, 0, 0.25], ["Ge", "8h", 0.2028, 0.7028, 0], ["Cl", "4c", 0, 0, 0], ["Cl", "16l", 0.1609, 0.6609, 0.3658]], "relaxed_in": "r²SCAN+rVV10", "starting_structure": "a calculated one from the Open Quantum Materials Database"}, "values": {"band_gap_eV": 3.49, "gap_type": "indirect", "valence_top_at": "near k = (0.29, 0.29, 1)", "conduction_bottom_at": "Γ", "least_direct_gap_eV": 3.62, "least_direct_gap_at": "zone-boundary point k = (0, 0, 1)", "band_gap_with_spin_orbit_eV": 3.49}, "ground_state": {"method": "r²SCAN+rVV10", "program": "dft", "energy_above_hull_meV_per_atom": 8, "band_gap_eV": 2.81, "magnetic_order": "none"}, "notes_on_the_results": {"notes": ["Spin–orbit coupling doesn't change the gap in r²SCAN on this structure, and so is taken not to change HSE06's."]}, "run_times": {"this_property": ["HSE06 single point with band energies (16 atoms, 3×3×3 k-mesh, bands at 5 k-points): 21 s on 16 vCPUs (Intel Xeon).", "r²SCAN single point, 2 runs (16 atoms): 5 s (3×3×3 k-mesh) and 11 s (5×5×5 k-mesh) on 4 vCPUs.", "r²SCAN single point with band energies, 2 runs (16 atoms, 3×3×3 k-mesh): 7 s (bands at 13 k-points) and 8 s (bands at 22 k-points) on 4 vCPUs (AMD EPYC).", "r²SCAN+SOC single point with band energies (16 atoms, 3×3×3 k-mesh, with a search for the band edges over many further k-points): 19 s on 16 vCPUs (Intel Xeon).", "Together these used 13 vCPU-minutes.", "Of these, the runs added for a study of the band edges with spin–orbit coupling (methods run: r²SCAN, r²SCAN+SOC) used 7.1 vCPU-minutes.", "A calculation may also rest on runs that weren't added for it."]}}